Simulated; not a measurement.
{"formula": "Yb3Ir3Ga8", "space_group": "Immm", "property": "plasma frequency and Fermi velocity", "method": {"name": "r²SCAN", "program": "The DFT code and BoltzTraP2 26.3.1", "known_error": "In our tests on 28 metals, its plasma frequencies missed the measured ones by 13% in the median and were mostly too high, most of all in the magnets Fe and FeSn, at 1.7 and 2.6 times the measured."}, "notes": ["BoltzTraP2 interpolated the bands from 2576 irreducible k-points. The sums over the Fermi surface are at 300 K, without spin–orbit coupling. The plasma frequency is Drude's, unscreened. All electrons are taken to have one mean free path λ, which isn't calculated. Correlations that make electrons heavier are left out.", "These are the figures of the magnetic order that is given, and can change much with that order.", "The remaining notes are on the crystal's structure and ground state.", "r²SCAN binds trivalent Yb too weakly, by about 0.6 eV for each Yb atom beyond its usual error, and divalent YbCl₂ by 0.4, in our tests against measurement. It also puts Yb's filled 4f levels too high, which narrows the gap of a compound of divalent Yb or closes it."], "caution": "The crystal's structure or ground state is in some doubt; see the notes after the results.", "structure": {"cell": {"a": 4.167, "b": 9.667, "c": 12.393}, "sites": [["Yb", "2a", 0, 0, 0], ["Yb", "4i", 0, 0, 0.3271], ["Ir", "2d", 0.5, 0, 0.5], ["Ir", "4h", 0, 0.2237, 0.5], ["Ga", "8l", 0, 0.2859, 0.1221], ["Ga", "8l", 0, 0.3673, 0.3299]], "relaxed_in": "r²SCAN", "starting_structure": "a calculated one from the Materials Project"}, "values": {"plasma_frequency_eV": 2.94, "rms_fermi_velocity_1e5_m_per_s": 2.6, "resistivity_times_mean_free_path_1e-16_ohm_m2": 18.7, "lowest_plasma_frequency_eV": 2.26, "highest_plasma_frequency_eV": 3.38, "resistivity_times_mean_free_path_along_best_axis_1e-16_ohm_m2": 14.3, "resistivity_times_mean_free_path_along_worst_axis_1e-16_ohm_m2": 28.0, "spin_polarisation_of_current_percent": 15}, "ground_state": {"method": "r²SCAN", "program": "dft", "energy_above_hull_meV_per_atom": 77, "magnetic_order": "ferrimagnetic", "kind_of_order_is_decided_in_this_method": false}, "notes_on_the_results": {"notes": ["The plasma frequency is 3.38 eV along a, 3.06 along b and 2.26 along c, with a root mean square of 2.94.", "The resistivity times λ is 14.3 × 10⁻¹⁶ Ω m² along a, 18.3 along b and 28.0 along c, with a harmonic mean of 18.7.", "The mean plasma frequency is 2.22 eV for the majority spin and 1.92 eV for the minority spin, which add in squares. In these sums the two spins have 0.24 and 0.63 states per eV and atom, with root-mean-square velocities of 3.75 and 1.99 × 10⁵ m/s. With one relaxation time, the current's spin polarisation is 15%, in favour of the majority spin.", "The remaining notes are on the crystal's structure and ground state.", "The magnetic order is undecided, since the lowest states are too close to rank with confidence. DFT often gives a metal weak moments that the real one lacks, so this one's may not be real.", "Spin–orbit coupling takes the ground state's density of states at the Fermi level from 0.89 to 1.44 per eV per atom. So large a change may come from a sharp peak, and is then unreliable.", "Spin–orbit coupling takes the ground state's largest spin moment from 0.30 to 0.15 μB."]}, "run_times": {"this_property": ["r²SCAN single point with band energies, 16 runs (14 atoms, 384 k-points, spin-polarised): from 37 s (bands at 60 k-points) to 1.8 min (bands at 320 k-points) on 16 vCPUs (AMD EPYC), summing to 18 min.", "BoltzTraP2, band interpolation and Boltzmann transport, 5 runs (14 atoms): from 8 s (28 bands, 60 irreducible k-points) to 71 s (29 bands, 2,576 irreducible k-points) on 4 vCPUs (AMD EPYC), summing to 2.0 min.", "Together these used 5.0 vCPU-hours."]}}